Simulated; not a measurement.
{"formula": "Li2MnRh3O8", "space_group": "R-3m", "property": "magnetic ground state among collinear orders", "method": {"name": "r²SCAN+U (U = 1.7 eV on Mn)", "program": "dft", "known_error": "On oxides and halides with a U in our tests, it told rightly whether a magnet has a net moment or is an antiferromagnet in 158 of 184, missed measured ordered moments by 0.3 μB on average, and gave an order to 10 of 11 that really have none. Its competing phases and elements may have used any of our builds. Put on one zero, their energies agreed within 0.13 meV per atom in nine of ten, but about one magnetic run in fifty ended in another state."}, "notes": ["The moments are spins alone, and a site's is that within a sphere whose radius is about 0.4 of its atom's shortest bond.", "A label such as O1 counts that element's sites, in the structure's order.", "The polarisation is averaged over about 0.1 eV.", "Moments that are too large can reverse the polarisation's sign, as they do in iron."], "caution": "Some of these results are doubtful; see the notes after them.", "values": {"magnetic_order": "ferromagnetic", "kind_of_order_is_decided_in_this_method": true, "net_moment_μB_per_formula_unit": 2.01, "magnetisation_T": 0.16, "site_moments_μB": {"Mn": 2.78, "Rh": -0.19, "O1": -0.07, "O2": -0.05}, "spin_polarisation_at_fermi_level_percent": 87, "list_of_orders": [{"order": "parallel spins", "energy_meV_per_magnetic_atom": 0}, {"order": "spins opposed in all of the Mn–Mn pairs at 5.87 Å", "energy_meV_per_magnetic_atom": 10.5}, {"order": "spins opposed in 1/3 of the Mn–Mn pairs at 5.87 Å", "energy_meV_per_magnetic_atom": 21}, {"order": "spins opposed in 2/3 of the Mn–Mn pairs at 5.87 Å", "energy_meV_per_magnetic_atom": 24}]}, "structure": {"cell": {"a": 6.015, "c": 14.209}, "sites": [["Li", "6c", 0, 0, 0.3751], ["Mn", "3a", 0, 0, 0], ["Rh", "9d", 0.5, 0, 0.5], ["O", "6c", 0, 0, 0.2379], ["O", "18h", 0.1471, 0.8529, 0.0824]], "relaxed_in": "r²SCAN+U (U = 1.7 eV on Mn)", "starting_structure": "a calculated one, made by putting other elements into a structure from the Materials Project or the Crystallography Open Database and relaxing it with the learned potential PET-OMat"}, "ground_state": {"method": "r²SCAN+U", "program": "dft", "energy_above_hull_meV_per_atom": 5}, "notes_on_the_results": {"notes": ["By their coarse meshes of k-points, the list's energies can be several meV off.", "This is the lowest state found from 14 collinear starts. The list's distances and energies, per Mn, are from rougher runs with fewer k-points, on the structure relaxed from parallel spins. With the full k-points, and relaxed only where that promised a gain, the best other state lies 10.8 meV per Mn higher. The list leaves out the state without moments, which lies at +3157.", "The electrons with a U may settle in several states, and this is the lowest that a search found in this cell.", "The ground state's Fermi level lies about 0.3 eV below a gap of about 0.8 eV, with 1 hole between them for every 14 atoms. The minority spin has a gap of 1.98 eV, with the Fermi level within 0.05 eV of its lower edge.", "The crystal comes out as a metal with its U, which suits insulators: a U favours moments, and an order of charges or orbitals that would open a gap can be missed."]}}